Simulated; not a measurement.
{"formula": "Rb3Ti2Cl9", "space_group": "Cmc2_1", "property": "dielectric response", "method": {"name": "r²SCAN+U+rVV10 (U = 1.4 eV on Ti) finite displacements for the vibrations and the Born charges, by forces and Berry phases, and HSE06 perturbation theory for the electronic permittivity, at 0 K, in its magnetic order", "program": "dft", "known_error": "In our tests of this method on magnetic insulators in which HSE06 gave a value, most of them with a U, the electronic permittivity was typically 5% from the measured one (12 crystals, whose mean errors reached 10%), and the static one typically 7% (15, many measured at room temperature, whose mean errors reached 21%)."}, "notes": ["Perturbation theory here doesn't take r²SCAN with spin, so the electronic permittivity is HSE06's, on the same structure.", "The indices and the reflectance, at normal incidence, hold well below the gap and above the vibrations, and the polarisability is by Clausius and Mossotti's relation. A single permittivity is a mean over directions, and the single index and the reflectance follow from the mean electronic permittivity. The principal indices are listed lowest first, and the birefringence is their spread.", "Tensors have x along a and y in the plane of a and b, and a Born tensor is that of the atom at its site's listed position, with a row for each direction of the field. An element's sites are numbered in the structure's order.", "The listed frequencies are harmonic, at Γ and transverse, with each degenerate set given once, and a negative one is imaginary. Stability away from Γ wasn't calculated.", "The static permittivity is for a cell that keeps its shape, so it leaves out any part from a piezoelectric strain.", "The remaining notes are on the crystal's structure and ground state.", "In our tests on five chlorides and bromides, the gap in r²SCAN with a U was up to 1.5 eV too narrow.", "r²SCAN+U+rVV10 can choose the wrong magnetic order, or give one to a crystal that really has none.", "A U can give moments to a compound with one d electron that really has none, as it does the metal SrVO₃, and VO₂, whose ions really pair.", "With a U, an order of the d orbitals can distort a crystal far more than it really does."], "caution": "Some of these results are doubtful; see the notes after them.", "values": {"static_permittivity": 7.34, "electronic_permittivity": 2.97, "ionic_permittivity": 4.37, "refractive_index": 1.72, "principal_refractive_indices": [1.686, 1.727, 1.753], "birefringence": 0.067, "reflectance_below_the_gap": 0.07, "electronic_polarisability_Å3_per_formula_unit": 35.6, "static_permittivity_tensor": [[9.03, 0, 0], [0, 5.89, 0], [0, 0, 7.09]], "electronic_permittivity_tensor": [[3.07, 0, 0], [0, 2.84, 0], [0, 0, 2.98]], "born_charges_e": [{"site": "Rb1", "mean": 1.26, "tensor": [[1.41, 0, 0], [0, 1.33, 0.01], [0, 0, 1.03]]}, {"site": "Rb2", "mean": 1.27, "tensor": [[1.2, 0, 0], [0, 1.25, 0], [0, 0, 1.38]]}, {"site": "Rb3", "mean": 1.26, "tensor": [[1.16, 0, 0], [0, 1.26, -0.01], [0, -0.01, 1.36]]}, {"site": "Ti1", "mean": 2.99, "tensor": [[3.59, 0, 0], [0, 2.58, 0.11], [0, 0.08, 2.8]]}, {"site": "Ti2", "mean": 3.34, "tensor": [[3.92, 0, 0], [0, 2.56, -0.16], [0, -0.15, 3.54]]}, {"site": "Cl1", "mean": -1.13, "tensor": [[-0.97, 0, 0], [0, -1.36, 0.43], [0, 0.44, -1.07]]}, {"site": "Cl2", "mean": -1.16, "tensor": [[-0.97, 0, 0], [0, -1.35, -0.34], [0, -0.4, -1.15]]}, {"site": "Cl3", "mean": -1.11, "tensor": [[-0.8, 0, 0], [0, -1.32, 0.01], [0, 0.13, -1.19]]}, {"site": "Cl4", "mean": -1.04, "tensor": [[-1.09, 0.15, 0.08], [0.27, -0.76, -0.01], [0.06, -0.05, -1.26]]}, {"site": "Cl5", "mean": -1.2, "tensor": [[-1.69, -0.41, 0.72], [-0.31, -0.85, 0.2], [0.39, 0.22, -1.06]]}, {"site": "Cl6", "mean": -1.12, "tensor": [[-1.48, -0.31, 0.56], [-0.27, -0.86, 0.23], [0.44, 0.23, -1.03]]}], "infrared_active_frequencies_cm-1": [24, 28, 29, 40, 42, 45, 56, 57, 58, 58, 60, 60, 60, 60, 62, 67, 69, 70, 72, 73, 74, 74, 83, 85, 91, 102, 111, 120, 120, 121, 128, 129, 140, 144, 146, 156, 157, 166, 167, 172, 178, 179, 180, 187, 187, 189, 190, 217, 222, 224, 249, 264, 276, 277, 288, 326, 328, 331, 343, 346, 349, 376, 380, 381], "permittivity_that_each_adds": [0.0, 0.25, 0.0, 0.0, 0.1, 0.0, 0.0, 0.08, 0.02, 0.0, 0.0, 0.01, 0.03, 0.0, 0.0, 0.73, 0.04, 0.0, 0.14, 0.37, 0.5, 0.29, 0.0, 0.1, 0.03, 0.27, 0.03, 0.21, 0.01, 0.0, 0.0, 0.0, 0.01, 0.01, 0.01, 0.0, 0.0, 0.08, 0.1, 0.0, 0.0, 0.0, 0.02, 0.0, 0.0, 0.0, 0.0, 0.01, 0.0, 0.02, 0.15, 0.0, 0.0, 0.0, 0.22, 0.0, 0.06, 0.16, 0.01, 0.11, 0.16, 0.0, 0.01, 0.0], "other_optical_frequencies_cm-1": [-13, 21, 42, 59, 67, 70, 80, 81, 100, 109, 127, 145, 165, 179, 213, 288, 333], "highest_polar_longitudinal_frequency_cm-1": 390}, "structure": {"cell": {"a": 6.972, "b": 12.233, "c": 17.652}, "sites": [["Rb", "4a", 0, 0.0071, 0], ["Rb", "4a", 0, 0.3246, 0.3247], ["Rb", "4a", 0, 0.3365, 0.6774], ["Ti", "4a", 0, 0.3373, 0.0951], ["Ti", "4a", 0, 0.3428, 0.9085], ["Cl", "4a", 0, 0.1707, 0.1634], ["Cl", "4a", 0, 0.1785, 0.838], ["Cl", "4a", 0, 0.4986, 0.0048], ["Cl", "8b", 0.2375, 0.2592, 0.0004], ["Cl", "8b", 0.245, 0.4253, 0.8386], ["Cl", "8b", 0.2481, 0.0867, 0.6632]], "relaxed_in": "r²SCAN+U+rVV10 (U = 1.4 eV on Ti)", "starting_structure": "a calculated one from the Materials Cloud three-dimensional crystals database, as copied in the data set Massive Atomic Diversity"}, "ground_state": {"method": "r²SCAN+U+rVV10", "program": "dft", "energy_above_hull_meV_per_atom": 0, "magnetic_order": "ferromagnetic", "kind_of_order_is_decided_in_this_method": false}, "notes_on_the_results": {"notes": ["Of the 4.37 that the ions add to the mean permittivity, 0.73 comes from the vibration at 67 cm⁻¹ (kinetic energy 66% Rb and 27% Cl), 0.50 from that at 74 cm⁻¹ (68% Rb and 24% Cl) and 0.37 from that at 73 cm⁻¹ (53% Rb, 33% Cl and 14% Ti).", "The lowest optical vibration's kinetic energy is 46% Cl, 35% Rb and 19% Ti, and the highest one's 53% Cl and 47% Ti.", "The lowest frequency is too near zero to tell whether the crystal would distort, since for such a vibration a real one under 20 cm⁻¹ can't be told from an imaginary one.", "By site, the lowest vibration's kinetic energy is 20% Cl6, 19% Rb3, 15% Rb1, 15% Ti1 and 12% Cl4.", "A comparison in PBEsol, with a U of 4 eV on Ti, without dispersion forces, on the crystal relaxed again, gave no result. One of its runs stopped before its end. That relaxation, and any run in PBEsol with phonons or Berry phases, count in this record's times, but not in its values.", "The remaining notes are on the crystal's structure and ground state.", "The crystal's relaxation began in space group P6_3/mmc with 28 atoms in the primitive cell, and didn't keep that symmetry.", "The magnetic order is undecided, since the lowest states are too close to rank with confidence.", "The gap depends on the order: in r²SCAN+U+rVV10 and on the same k-points, another state, with opposed spins and no net moment, has a gap that is 0.05 eV wider."]}, "run_times": {"this_property": ["r²SCAN+U+rVV10 finite-difference Γ-point phonons with their ground state (28 atoms, 24 k-points, spin-polarised): 3.8 h on 16 vCPUs (Intel Xeon).", "r²SCAN+U+rVV10 single point with Berry-phase polarisation, 51 runs (28 atoms, 50 k-points, spin-polarised): 29 s to 4.1 min each on 16 vCPUs, summing to 97 min.", "HSE06 single point (28 atoms, 9 k-points, spin-polarised): 9.6 min on 16 vCPUs (Intel Xeon).", "HSE06 DFPT permittivity and Born charges with their ground state (28 atoms, 9 k-points, spin-polarised): 47 min on 32 vCPUs (Intel Xeon).", "PBEsol+U single point, 2 runs (28 atoms, 16 k-points, spin-polarised): 30 to 60 s each on 4 vCPUs (AMD EPYC).", "PBEsol+U search for the lowest filling of the orbitals (28 atoms, 9 k-points, spin-polarised, light settings): 10 min on 4 vCPUs (AMD EPYC).", "PBEsol+U relaxation, 2 runs (28 atoms, spin-polarised): 36 s (16 k-points, 8 steps) and 43 s (48 k-points, 2 steps) on 16 vCPUs (AMD EPYC).", "PBEsol+U single point with band energies, 2 runs (28 atoms, 48 k-points, spin-polarised): 37 s (bands at 4 k-points) and 47 s (bands at 27 k-points) on 16 vCPUs (AMD EPYC).", "PBEsol+U DFPT Γ-point phonons, permittivity and Born charges with their ground state, unfinished (28 atoms, 24 k-points, spin-polarised): 75 min on 16 vCPUs (Intel Xeon).", "Together these used 135 vCPU-hours."]}}